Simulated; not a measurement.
{"formula": "V3Ge", "space_group": "Pm-3n", "property": "relaxed structure and ground state", "method": {"name": "PBEsol", "program": "VASP 6.6.1", "in_general": "The crystal is relaxed with density functional theory in VASP, a plane-wave PAW code, using PBEsol, a GGA functional, with spin. DFT starts from a learned potential's guess (PET-MAD or PET-OMat) where that lies near the starting structure, and from the starting structure too where the guess goes far. A few collinear magnetic orders are tried wherever a moment survives, and the relaxation keeps the starting symmetry unless such an order lowers it. All this is at 0 K, for perfectly ordered crystals, without zero-point energy, spin–orbit coupling, a Hubbard U or long-range dispersion forces. VASP gives the energies, forces and stresses, and our own optimiser moves the atoms and the cell, with the stress corrected for the finite cutoff."}, "structure": {"cell": {"a": 4.704}, "sites": [["V", "6c", 0.25, 0, 0.5], ["Ge", "2a", 0, 0, 0]], "relaxed_in": "PBEsol", "starting_structure": "a measured one from the Crystallography Open Database", "before_relaxation": {"space_group": "Pm-3n", "cell": {"a": 4.775}, "sites": [["V", "6c", 0.25, 0, 0.5], ["Ge", "2a", 0, 0, 0]]}}, "values": {"volume_Å3_per_atom": 13.01, "density_g_per_cm3": 7.19, "formation_energy_eV_per_atom": -0.385, "band_gap_eV": 0.0, "magnetic_order": "none"}, "measured": ["Measured at an unlisted temperature: a = 4.775 Å (Soviet Physics - Solid State (New York) 20, 2090, 1978; COD 1538974). The relaxed volume is 4.4% smaller."], "notes_on_the_results": {"notes": ["Relaxed V₃Ge: space group Pm-3n, 8 atoms in the primitive cell, 13.01 Å³ per atom, 7.19 g/cm³", "Neighbours: V has 10 V (2 at 2.35 and 8 at 2.88 Å) and 4 Ge at 2.63 Å. Ge has 12 V at 2.63 Å [icosahedron].", "Formation energy: −0.385 eV per atom, from bcc V (space group Im-3m) and Ge (space group Fd-3m).", "Magnetism: no moments. No lower state came from starting with parallel or opposed spins. The first, coarse run had moments, which died in the relaxation.", "Band gap (PBEsol): none, so it is a metal. The density of states at the Fermi level, averaged over about 0.1 eV, is 1.85 per eV per atom."]}, "run_times": {"this_calculation": ["VASP, PBEsol single point, 6 runs (8 atoms): from 21 s (256 k-points, light settings) to 60 s (256 k-points, spin-polarised, light settings) on 16 vCPUs, summing to 4.3 min.", "VASP, PBEsol single point, 3 runs (16 atoms, 128 k-points, spin-polarised, light settings): 3.0 to 3.3 min each on 32 vCPUs, summing to 9.6 min.", "The learned potential PET-OMat, finite-difference Hessian to precondition DFT's relaxation, 2 runs (8 atoms): 10 to 11 s each on 4 vCPUs (AMD EPYC).", "VASP, PBEsol relaxation, 2 runs (8 atoms, 256 k-points, spin-polarised, 3 steps): 2.0 to 2.1 min each on 16 vCPUs (AMD EPYC).", "VASP, PBEsol single point with band energies (8 atoms, 500 k-points, bands at 72 k-points): 97 s on 16 vCPUs (AMD EPYC).", "Together these used 7.8 vCPU-hours."]}}